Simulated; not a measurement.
{"reaction": "Zr(NEtMe)4 + H2O → Zr(NEtMe)3(OH) + HNEtMe", "what": "Exchange of NEtMe in tetrakis(ethylmethylamido)zirconium (TEMAZ) with H2O, in the gas", "ligands": {"NEtMe": "ethylmethylamido", "OH": "hydroxo"}, "about": "Each species is calculated as one uncharged molecule in vacuum, in its lowest form found, whatever its form in a real solid, liquid or vapour. Molecules are chosen to fill series, and some have never been made.", "series": ["Exchange of NEtMe in M(NEtMe)4 with H2O, in the gas", "Exchange of X in ZrX4 with H2O, in the gas", "Exchange of NEtMe in Zr(NEtMe)4 with a co-reactant, in the gas"], "method": {"program": "The DFT code, in Gaussian basis sets, with all electrons and scalar relativity (X2C).", "structures": "Shapes, conformers and spins were searched with the learned potential OrbMol-v2. The lowest few of each spin were then relaxed in PBE0-D3(BJ), which also gave the harmonic vibrations. That used x2c-TZVPPall on C and H, and the energies' basis on other atoms.", "energies": "Single points on those structures, each with a search for lower electronic states, in x2c-TZVPPall (quadruple zeta from K on) with added diffuse functions, and with no counterpoise correction. Open shells are unrestricted, and so is a singlet where that lowers it. Each species has the spin that is lowest in ωB97M-V, which is the main method. ωB97M(2) is a double hybrid.", "thermal_terms": "An ideal gas at 1 bar, of rigid rotors with PBE0-D3(BJ)'s unscaled harmonic vibrations. The entropy of modes under about 100 cm⁻¹ is damped by Grimme's formula. Only one conformer counts, so entropies and free energies of floppy molecules are rough. All the methods share these terms, and the spin–orbit shift.", "charges_and_bond_orders": "Intrinsic charges and spin populations come from the DFT code's own form of intrinsic atomic orbitals, and bond orders are Wiberg–Mayer indices in similar orbitals.", "spin_orbit_coupling": "Its shift is that of self-consistent two-component PBE0, in a triple-zeta basis with spin–orbit core potentials on heavy atoms. A light degenerate radical has its first-order lowering instead, and a free F, Cl or Br atom has its hydride's shift plus that lowering (an atom's from the DFT code's built-in PBE atom)."}, "check_against_measurements": "This reaction counts as unchecked, as the check had too few cases like it. On 30 measured exchange enthalpies (nearly all the mean, per ligand, of replacing all of a centre's halides, methyls or hydrides with HF or water), ωB97M-V is off by a mean of 5 kJ/mol (11%), and passes the marks that were set beforehand.", "check_of_the_search": "Of 139 random reactions that were searched again, with 2.5 times the effort and other random starts, 0 of 263 species and 2 of 32 saddles came out over 4 kJ/mol lower. The largest fall in a barrier was 41 kJ/mol (13%). The reaction enthalpies moved by a mean of 0.1 kJ/mol (0.04%). That leaves out 1 whose repeat hadn't ended.", "products_less_reactants": {"enthalpy_at_298_K_kJ_per_mol": {"ωB97M-V": -69.0, "PBE0-D3(BJ)": -62.2, "r²SCAN-D4": -68.7, "ωB97M(2)": -66.7}, "agreement": "The 4 values agree on its sign. They span 7 kJ/mol, or 10% of ωB97M-V's.", "its_parts_kJ_per_mol": {"ωB97M-V electronic energy": -70.9, "spin–orbit shift": 0.0, "PBE0-D3(BJ) zero-point energy": 6.0, "heating to 298 K": -4.1}, "PBE0-D3(BJ)_entropy_at_298_K_J_per_mol_K": 40, "ωB97M-V_Gibbs_energy_at_1_bar_kJ_per_mol": {"298 K": -81, "500 K": -92, "700 K": -103}, "D3(BJ)_dispersion's_part_of_PBE0's_value_kJ_per_mol": 17.9}, "barrier": {"path": "One step, in the reactant's spin, in which one molecule of the co-reactant binds to the centre, and passes a hydrogen to the leaving ligand's donor atom. No other mechanism was searched, and one may be faster. Any complex of the two reactants isn't calculated here. Where a Lewis acid meets a base such as NH3 or H2O, the barrier from their complex can be higher by 100 kJ/mol or more.", "search": "It's the lowest found in 48 tries with the learned potential OrbMol-v2, refined in PBE0-D3(BJ). Only the potential's own saddle, which lies close by, was followed downhill to both sides.", "check_against_measurements": "This kind of step is unchecked, as the check had no such case. A check on 9 measured activation energies (of β-hydride elimination from alkyls of B, Al and Ga, and of the decay of SiH4, Si2H6 and GeH4) missed its marks, as only 5 gave a saddle in PBE0. With ωB97M-V added for such saddles, 9 of the same cases give one, and ωB97M-V is off by a mean of 10 kJ/mol (6.3%), and most on Si2H6, whose saddle lies under its products. Its changes between like molecules are 83% off, and too few are clear for a verdict.", "notes": ["The saddle lies below the separate reactants, which first bind to each other."], "from_the_separate_reactants_to_the_saddle_without_tunnelling": {"enthalpy_at_298_K_kJ_per_mol": {"ωB97M-V": -30.3, "PBE0-D3(BJ)": -30.2, "r²SCAN-D4": -33.5, "ωB97M(2)": -28.4}, "agreement": "The 4 values agree on its sign. They span 5 kJ/mol, or 17% of ωB97M-V's.", "its_parts_kJ_per_mol": {"ωB97M-V electronic energy": -27.5, "spin–orbit shift": 0.0, "PBE0-D3(BJ) zero-point energy": 2.9, "heating to 298 K": -5.8}, "PBE0-D3(BJ)_entropy_at_298_K_J_per_mol_K": -162, "ωB97M-V_Gibbs_energy_at_1_bar_kJ_per_mol": {"298 K": 18, "500 K": 51, "700 K": 84}, "D3(BJ)_dispersion's_part_of_PBE0's_value_kJ_per_mol": -13.3}, "saddle_in_PBE0-D3(BJ)": {"imaginary_wavenumber_cm⁻¹": 400, "breaking": [{"bond": "O–H", "length_Å": 1.094, "order": 0.52}, {"bond": "Zr–N", "length_Å": 2.235, "order": 0.53}], "forming": [{"bond": "N–H", "length_Å": 1.461, "order": 0.3}, {"bond": "Zr–O", "length_Å": 2.372, "order": 0.28}], "moving_hydrogen's_intrinsic_charge_e": 0.34, "centre's_intrinsic_charge_e": 1.45, "atoms_Å": "Zr 0.000 0.000 0.000; C 0.507 -2.418 3.108; C -0.625 -2.119 2.135; N -0.750 -0.723 1.774; C -1.316 0.095 2.817; H 0.547 -3.483 3.345; H 1.464 -2.128 2.668; H 0.385 -1.874 4.046; H -1.576 -2.482 2.558; H -0.459 -2.707 1.224; H -0.714 0.098 3.736; H -1.396 1.133 2.485; H -2.326 -0.245 3.094; C 4.074 -0.771 0.150; C 2.984 -0.344 -0.824; N 1.700 -0.979 -0.607; C 1.728 -2.398 -0.881; H 4.298 -1.836 0.066; H 4.998 -0.223 -0.045; H 3.768 -0.571 1.179; H 2.853 0.739 -0.755; H 3.326 -0.549 -1.851; H 2.315 -2.966 -0.147; H 0.717 -2.807 -0.889; H 2.162 -2.599 -1.872; C 1.640 3.795 -0.708; C 0.474 3.213 0.080; N 0.680 1.859 0.525; C 1.614 1.753 1.625; H 2.558 3.814 -0.118; H 1.827 3.202 -1.605; H 1.425 4.821 -1.015; H 0.267 3.863 0.946; H -0.420 3.238 -0.546; H 2.633 2.064 1.359; H 1.687 0.714 1.973; H 1.293 2.355 2.488; C 0.142 0.889 -3.353; C -1.092 1.511 -2.731; N -1.430 0.900 -1.464; C -2.608 1.499 -0.876; H 0.358 1.344 -4.321; H 1.021 1.027 -2.718; H 0.008 -0.185 -3.504; H -1.938 1.418 -3.429; H -0.929 2.593 -2.607; H -2.862 1.007 0.069; H -2.475 2.568 -0.659; H -3.486 1.412 -1.533; O -1.365 -1.548 -1.169; H -1.638 -0.546 -1.513; H -2.093 -1.940 -0.685"}}, "rates": {"method": "Transition-state theory for this one path, with no tunnelling or recrossing, for a free precursor molecule in 100 Pa of the co-reactant. It's capped where the step or its reverse would outrun the collisions of hard spheres 5 Å across. Where the two bind by over about 90 kJ/mol, most of the precursor can be held as their complex, and reacts more slowly than this. It's the forward rate alone, in the high-pressure limit, so a small molecule at a reactor's pressure can be far slower, and a surface far faster. The rates aren't checked against measurements, and an error of 10 kJ/mol changes one 8-fold at 300 °C. The methods share their entropies, whose error can be tenfold too, and isn't in the spread.", "200 °C": {"log10_of_the_rate_per_s": {"ωB97M-V": 4.8, "PBE0-D3(BJ)": 4.8, "r²SCAN-D4": 5.2, "ωB97M(2)": 4.6}, "spread_across_methods_in_powers_of_ten": 0.6, "in_ωB97M-V": {"set_by": "the saddle", "ΔH_kJ_per_mol": -31, "log10_of_the_prefactor_of_exp(−ΔH/RT)_per_s": 1.5}}, "300 °C": {"log10_of_the_rate_per_s": {"ωB97M-V": 4.3, "PBE0-D3(BJ)": 4.3, "r²SCAN-D4": 4.6, "ωB97M(2)": 4.1}, "spread_across_methods_in_powers_of_ten": 0.5, "in_ωB97M-V": {"set_by": "the saddle", "ΔH_kJ_per_mol": -30, "log10_of_the_prefactor_of_exp(−ΔH/RT)_per_s": 1.6}}, "400 °C": {"log10_of_the_rate_per_s": {"ωB97M-V": 4.0, "PBE0-D3(BJ)": 4.0, "r²SCAN-D4": 4.2, "ωB97M(2)": 3.8}, "spread_across_methods_in_powers_of_ten": 0.4, "in_ωB97M-V": {"set_by": "the saddle", "ΔH_kJ_per_mol": -30, "log10_of_the_prefactor_of_exp(−ΔH/RT)_per_s": 1.7}}}, "species": [{"species": "Zr(NEtMe)4", "name": "tetrakis(ethylmethylamido)zirconium (TEMAZ)", "formula": "C12H32N4Zr", "spin": "singlet", "starts_relaxed": {"by the learned potential": 52, "by DFT, until clearly higher": 2}, "in_PBE0-D3(BJ)": {"bonds_to_the_centre": [{"ligand": "NEtMe", "count": 3, "distances_Å": {"Zr–N": 2.064}, "bond_order": 0.93, "relaxed_force_constant_N_per_m": 265, "ligand's_intrinsic_charge_e": -0.35}, {"ligand": "NEtMe", "count": 1, "distances_Å": {"Zr–N": 2.049}, "bond_order": 0.95, "relaxed_force_constant_N_per_m": 270, "ligand's_intrinsic_charge_e": -0.33}], "angles_degrees": {"N–Zr–N": [107, 109, 110, 115]}, "centre's_charge_e": {"intrinsic": 1.38, "Bader": 2.4}, "dipole_moment_D": 0.12, "highest_filled_level_eV": -5.66, "orbital_gap_eV": 5.41, "zero_point_energy_kJ_per_mol": 1151.9, "entropy_at_298_K_J_per_mol_K": 717, "strongest_harmonic_infrared_bands_[cm⁻¹,km/mol]": [[1256, 176], [2938, 201], [2950, 157], [2959, 583], [2996, 122]], "atoms_Å": "Zr 0.000 0.000 0.000; C -2.380 0.762 2.102; C -1.991 -0.688 2.322; N -0.981 -1.154 1.402; C -0.647 -2.534 1.654; H -3.169 1.055 2.795; H -1.531 1.432 2.255; H -2.756 0.924 1.087; H -2.890 -1.319 2.234; H -1.645 -0.812 3.362; H -1.522 -3.192 1.543; H 0.122 -2.886 0.964; H -0.261 -2.682 2.674; C 3.930 -1.613 0.021; C 3.021 -0.665 -0.751; N 1.624 -1.028 -0.728; C 1.327 -2.239 -1.454; H 3.915 -2.618 -0.402; H 4.963 -1.260 -0.003; H 3.615 -1.684 1.064; H 3.121 0.344 -0.340; H 3.375 -0.606 -1.794; H 1.737 -3.141 -0.980; H 0.244 -2.388 -1.530; H 1.716 -2.204 -2.484; C 1.752 0.782 2.604; C 1.340 2.068 1.915; N 0.622 1.849 0.683; C 0.241 3.101 0.078; H 0.883 0.173 2.867; H 2.406 0.181 1.966; H 2.299 0.996 3.523; H 0.727 2.667 2.611; H 2.238 2.677 1.719; H -0.399 3.699 0.745; H -0.317 2.939 -0.846; H 1.117 3.720 -0.165; C -0.566 0.055 -3.960; C -0.683 0.924 -2.715; N -1.288 0.281 -1.569; C -2.672 -0.064 -1.748; H -0.067 0.602 -4.763; H 0.013 -0.844 -3.744; H -1.546 -0.251 -4.329; H -1.237 1.844 -2.967; H 0.328 1.259 -2.438; H -3.076 -0.484 -0.825; H -3.278 0.817 -2.010; H -2.832 -0.811 -2.536"}}, {"species": "H2O", "name": "water", "formula": "H2O", "smiles": "O", "spin": "singlet"}, {"species": "Zr(NEtMe)3(OH)", "name": "tris(ethylmethylamido)(hydroxo)zirconium", "formula": "C9H25N3OZr", "spin": "singlet", "starts_relaxed": {"by the learned potential": 48, "by DFT, until clearly higher": 2}, "in_PBE0-D3(BJ)": {"bonds_to_the_centre": [{"ligand": "NEtMe", "count": 2, "distances_Å": {"Zr–N": 2.04}, "bond_order": 0.98, "relaxed_force_constant_N_per_m": 284, "ligand's_intrinsic_charge_e": -0.31}, {"ligand": "NEtMe", "count": 1, "distances_Å": {"Zr–N": 2.06}, "bond_order": 0.93, "relaxed_force_constant_N_per_m": 270, "ligand's_intrinsic_charge_e": -0.35}, {"ligand": "OH", "count": 1, "distances_Å": {"Zr–O": 1.968}, "bond_order": 0.9, "relaxed_force_constant_N_per_m": 252, "ligand's_intrinsic_charge_e": -0.45}], "angles_degrees": {"N–Zr–N": [104, 108, 111], "N–Zr–O": [109, 111, 113]}, "centre's_charge_e": {"intrinsic": 1.43, "Bader": 2.46}, "dipole_moment_D": 0.72, "highest_filled_level_eV": -5.74, "orbital_gap_eV": 5.47, "zero_point_energy_kJ_per_mol": 896.8, "entropy_at_298_K_J_per_mol_K": 637, "strongest_harmonic_infrared_bands_[cm⁻¹,km/mol]": [[639, 142], [1057, 149], [2945, 190], [2962, 600], [4000, 141]], "atoms_Å": "Zr 0.000 0.000 0.000; C -1.877 0.792 2.978; C -2.721 0.419 1.779; N -1.943 0.079 0.616; C -2.783 -0.277 -0.506; H -2.517 1.032 3.829; H -1.218 -0.029 3.267; H -1.251 1.659 2.765; H -3.403 1.251 1.541; H -3.373 -0.430 2.044; H -3.443 0.548 -0.811; H -2.181 -0.546 -1.386; H -3.416 -1.149 -0.287; C 2.514 -1.429 -1.378; C 1.521 -2.515 -1.015; N 0.341 -1.999 -0.363; C -0.543 -3.064 0.042; H 2.847 -0.885 -0.487; H 3.400 -1.858 -1.848; H 2.082 -0.708 -2.075; H 1.244 -3.076 -1.922; H 2.014 -3.248 -0.354; H -0.051 -3.746 0.753; H -1.434 -2.666 0.529; H -0.869 -3.675 -0.814; C 1.661 -1.460 2.706; C 1.877 0.036 2.627; N 1.188 0.663 1.528; C 1.401 2.094 1.523; H 0.600 -1.702 2.803; H 2.033 -1.965 1.814; H 2.179 -1.871 3.575; H 1.546 0.498 3.571; H 2.958 0.244 2.561; H 1.034 2.563 2.448; H 0.880 2.569 0.684; H 2.466 2.349 1.425; O 0.277 1.140 -1.580; H -0.108 1.586 -2.327"}}, {"species": "HNEtMe", "name": "ethylmethylamine", "formula": "C3H9N", "smiles": "CCNC", "spin": "singlet"}], "run_times": ["search over shapes, conformers and spins, with the learned potential OrbMol-v2, 4 runs (3 to 49 atoms): 13 to 840 s each on 4 vCPUs (AMD EPYC, Intel Xeon).", "PBE0-D3(BJ) relaxations and vibrations, in the DFT code (49 atoms): 423 s on 32 vCPUs (AMD EPYC).", "single points in four functionals, with PBE0's charges and bond orders, in the DFT code, 2 runs (49 to 52 atoms): 166 to 208 s each on 32 vCPUs (AMD EPYC).", "PBE0-D3(BJ) relaxations and vibrations, in the DFT code, 2 runs (3 to 13 atoms): 7 to 25 s each on 4 vCPUs (AMD EPYC).", "single points in four functionals, with PBE0's charges and bond orders, in the DFT code, 2 runs (3 to 13 atoms): 13 to 39 s each on 4 vCPUs (AMD EPYC).", "PBE0-D3(BJ) relaxations and vibrations, in the DFT code (39 atoms): 458 s on 16 vCPUs (AMD EPYC).", "single points in four functionals, with PBE0's charges and bond orders, in the DFT code (39 atoms): 230 s on 16 vCPUs (AMD EPYC).", "PBE0 single points without and with spin–orbit coupling, in the DFT code, 3 runs (39 to 52 atoms): 17 to 33 s each on 16 vCPUs (AMD EPYC).", "PBE0 single points without and with spin–orbit coupling, in the DFT code, 2 runs (3 to 13 atoms): 3 to 6 s each on 4 vCPUs (AMD EPYC).", "search for the saddle point, with the learned potential OrbMol-v2 (52 atoms): 3,808 s on 4 vCPUs (AMD EPYC).", "PBE0-D3(BJ) saddle search and vibrations, in the DFT code (52 atoms): 284 s on 32 vCPUs (AMD EPYC)."]}